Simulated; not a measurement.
{"formula": "KCuRe2O8", "space_group": "P-3", "property": "refractive index and optical absorption", "method": {"name": "r²SCAN by independent particles, moved to HSE06's gap, without excitons, local fields, phonons or spin–orbit coupling", "program": "dft", "known_error": "In our tests on 54 crystals with direct gaps over 1.2 eV, it missed the refractive index measured below the gap by 3% on average, while Abbe numbers were about a quarter too high, and absorption near the edge was often only half the measured."}, "notes": ["If p, d or f levels of Re form a band edge, spin–orbit coupling mixes them, which can brighten a weak or forbidden transition, though not one that parity forbids.", "The onsets share the error of HSE06's gap. In our tests on 25 oxides of early transition metals to which it gave 2 to 4 eV, HSE06 missed the measured gap, mostly an edge of absorption, by 0.4 eV on average, and was usually too wide.", "Coordinates of k are in the reciprocal axes of the conventional cell.", "The remaining notes are on the crystal's structure and ground state.", "r²SCAN binds monovalent Cu in oxides too weakly against divalent Cu and the metal, by about 0.1 eV for each Cu atom in our test against measurement. So it makes Cu₂O unstable against CuO and Cu, though the real one is stable.", "r²SCAN puts Cu's and Ag's filled d levels too high, so such a compound's gap is typically 0.8 to 1.5 eV too narrow, and can close."], "structure": {"cell": {"a": 5.567, "c": 7.239}, "sites": [["K", "1a", 0, 0, 0], ["Cu", "1b", 0, 0, 0.5], ["Re", "2d", "1/3", "2/3", 0.2503], ["O", "2d", "1/3", "2/3", 0.0113], ["O", "6g", 0.0898, 0.3362, 0.3264]], "relaxed_in": "r²SCAN", "starting_structure": "a calculated one from the Alexandria database"}, "values": {"refractive_index_at_long_wavelengths": 2.16, "electronic_permittivity": 4.67, "refractive_index_at_589_nm": 2.43, "refractive_index_at_589_nm_by_polarisation": {"across c": 2.52, "along c": 2.24}, "birefringence_at_long_wavelengths": 0.148, "birefringence_at_589_nm": 0.28, "abbe_number": null, "onset_of_direct_absorption_at_1_per_μm_eV": 2.55, "onset_above_band_gap_eV": 0.05, "onset_of_direct_absorption_at_10_per_μm_eV": 2.63, "direct_absorption_at_589_nm_per_μm": 0, "efficiency_of_an_ideal_solar_cell_0.5_μm_thick_by_direct_absorption_percent": 10.4}, "ground_state": {"method": "r²SCAN", "program": "dft", "energy_above_hull_meV_per_atom": 37, "magnetic_order": "none"}, "notes_on_the_results": {"notes": ["Every transition is moved up by 1.02 eV, which makes the least direct gap 2.55 eV, as in HSE06. The band gap in HSE06 is 2.50 eV, and without phonons nothing is absorbed between the two.", "The transition across r²SCAN's least direct gap, at a point near k = (0.62, −0.3, 0.18), is weak: its Kane energy 2|p|²/m is 0.03 eV, as a mean over polarisations (0.04 across c and 0.00 along c). That is summed over the 2 transitions within about 0.03 eV of the lowest. The first transition at that point whose mean Kane energy is 1 eV or more lies 2.22 eV higher. But absorption is strong just above that gap, so the transition across the least direct gap doesn't describe the edge.", "The polarisations' onsets lie close together: their spread, from where one reaches 1 per μm to where all do, is 0.02 eV.", "Up to 10 eV, the mean ε₂, smoothed by 0.1 eV, has 5 peaks, of which the lowest in energy and the most prominent are 8.3 at 2.9 eV, 4.4 at 3.6 eV, 4.8 at 4.8 eV and 7.3 at 6.3 eV.", "The mean index rises by 0.6724 from 656 to 486 nm, for an Abbe number of 2.1, which doesn't count, since the crystal absorbs at or near those wavelengths.", "Sunlight (AM1.5G) offers 6.2 mA/cm² above the band gap of 2.50 eV, of which a film 500 nm thick on a mirror, with no reflection at its front, absorbs 5.1 by direct transitions. With only the radiative loss of a perfect absorber with that gap, a film's efficiency would be 10.4%."]}, "run_times": {"this_property": ["HSE06 single point with band energies (12 atoms, 81 k-points, bands at 5 k-points): 23 s on 16 vCPUs (Intel Xeon).", "r²SCAN single point with independent-particle optics (12 atoms, 81 k-points, 104 bands, k·p interpolation between the k-points): 27 s on 4 vCPUs (Intel Xeon).", "r²SCAN single point with independent-particle optics (12 atoms, 81 k-points, 1 k-point for the optics, 29 empty bands): 12 s on 4 vCPUs (Intel Xeon).", "Together these used 8.7 vCPU-minutes."]}}